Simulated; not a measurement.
{"material": "amorphous Si₅₇Mg₄₃ oxide", "nominal_atomic_percent": {"Mg": 16.73, "O": 61.09, "Si": 22.18}, "how_its_cells_were_made": "The learned potential PET-MAD-S 1.6 cooled 6 melts of about 99 atoms (starting temperature 3700 to 4200 K) at 81 to 93 K/ps, with its pressure corrected to DFT's, to 45% of their starting temperature, and then to 300 K in a few ps. VASP, in r²SCAN+rVV10 without spin, then relaxed each glass's atoms and volume at 0 K. Springs kept the hot anions from pairing. So fast a quench leaves more disorder than a real glass has, and the composition may really crystallise or unmix.", "cell": "Number 1 of 6. One cell's values scatter about the glass's.", "atoms_in_the_cell": {"Mg": 17, "O": 61, "Si": 22}, "structure": {"method": "A learned potential's quench, last relaxed in r²SCAN+rVV10 by our DFT code.", "cubic_cell_side_angstrom": 10.669, "positions_angstrom": {"Mg": [[7.51, 2.0, 4.54], [8.83, 3.54, 6.79], [7.16, 9.67, 3.23], [3.08, 1.04, 6.98], [8.28, 2.65, 9.78], [10.62, 8.67, 1.43], [8.83, 0.36, 6.94], [1.75, 10.07, 3.35], [5.42, 7.19, 10.31], [3.32, 3.29, 4.77], [1.42, 4.64, 6.47], [1.39, 5.17, 3.45], [8.4, 6.21, 10.33], [5.26, 0.9, 9.83], [7.63, 7.27, 5.63], [0.06, 8.49, 5.21], [7.34, 8.46, 8.44]], "O": [[1.94, 7.06, 10.21], [5.59, 10.07, 4.5], [7.82, 7.93, 3.61], [5.92, 6.75, 2.11], [7.11, 3.53, 5.63], [4.12, 1.92, 8.51], [7.68, 3.05, 2.56], [6.91, 8.84, 6.48], [3.78, 5.72, 1.27], [10.46, 9.4, 3.27], [3.92, 7.6, 6.24], [0.67, 7.21, 7.84], [8.36, 0.46, 3.57], [7.71, 3.84, 8.38], [5.27, 3.71, 1.8], [2.86, 4.49, 8.92], [6.99, 0.78, 6.22], [9.92, 10.26, 5.55], [4.61, 10.06, 6.97], [9.51, 2.0, 7.89], [1.91, 6.13, 5.17], [6.88, 5.82, 4.42], [1.26, 0.81, 7.6], [9.38, 2.51, 5.13], [6.67, 5.78, 6.83], [3.86, 10.62, 0.01], [3.79, 7.24, 3.64], [9.54, 7.18, 5.95], [2.87, 3.94, 2.96], [4.68, 4.6, 5.07], [9.04, 9.67, 8.32], [0.98, 2.85, 9.29], [8.7, 6.78, 8.42], [6.52, 9.91, 1.52], [2.71, 8.75, 8.29], [6.45, 5.65, 9.72], [3.07, 3.22, 0.45], [8.89, 4.02, 0.37], [3.72, 1.3, 4.86], [6.62, 2.0, 0.31], [2.87, 3.24, 6.71], [3.69, 10.44, 2.72], [10.16, 3.77, 2.85], [4.13, 8.23, 1.13], [6.79, 10.31, 9.55], [5.24, 7.98, 8.55], [1.02, 4.78, 0.29], [7.25, 7.96, 10.49], [1.8, 9.49, 1.48], [5.75, 1.52, 3.05], [0.53, 9.11, 9.74], [1.13, 3.58, 4.78], [8.31, 5.64, 2.22], [5.16, 4.22, 7.87], [10.1, 6.97, 0.4], [10.26, 4.93, 7.12], [10.31, 0.84, 9.87], [1.22, 6.63, 2.18], [1.98, 8.76, 4.84], [9.01, 9.7, 0.39], [0.34, 1.21, 3.62]], "Si": [[0.29, 1.6, 8.55], [9.9, 6.5, 7.39], [4.63, 0.55, 3.77], [3.73, 4.11, 1.64], [7.24, 6.55, 3.03], [3.8, 3.43, 8.04], [9.83, 0.05, 4.01], [6.54, 4.93, 8.3], [6.06, 10.15, 6.12], [1.46, 8.02, 9.0], [4.3, 6.98, 2.17], [6.32, 2.49, 1.8], [7.31, 9.54, 0.21], [4.14, 8.53, 7.56], [0.9, 6.35, 0.63], [8.81, 4.1, 1.95], [9.84, 9.98, 9.65], [3.36, 9.73, 1.17], [1.96, 3.82, 10.09], [6.16, 4.8, 5.52], [2.88, 7.41, 5.0], [10.59, 2.76, 4.14]]}}, "density": {"method": "The volume that VASP's r²SCAN+rVV10 gave after the learned potential's quench.", "known_error": "It was 4% from the measured density (root mean square) in 45 oxide glasses and dense films.", "g_per_cm3": 2.74}, "thermal_conductivity": {"method": "Calculated by the harmonic theory of Allen and Feldman, in r²SCAN+rVV10 without spin, by our plane-wave PAW DFT code. That relaxed the cell's atoms again at its volume, to 0.003 eV/Å, and found its force constants by perturbation theory, at 500 eV and Γ. They were interpolated to 4×4×4 wavevectors, with the long-ranged forces of the Born charges. A mode's diffusivity sums its couplings to the others by the heat flux, and we gave that sum's delta function a Gaussian's standard deviation of 1.4 meV, which is four spacings of the lower half of the modes. The modes have Bose–Einstein statistics, and the structure is frozen at every temperature. Anharmonicity, the long free paths of sound waves, any electrons' heat and a film's interfaces are left out.", "known_error": "It usually reads low, and it failed its check on films. For about 55 bulk oxide glasses at room temperature, it gave a median 0.8 of the measured value, and 0.65 to 1.1 for eight in ten. About a quarter of those were measured as diffusivities, which we multiplied by our own heat capacities. For 19 oxide and nitride films the median was 0.8 too, but that range was 0.5 to 1.6, and it predicted the changes between one laboratory's films no better than assuming none. In–Zn and In–Ga–Zn oxides read 0.45 to 0.75, and no oxide of Hf or Zr could be checked. Other temperatures are nearly unchecked, and the cold values can be much lower still, as Si₃N₄'s was at 100 K.", "at_300_k_w_per_m_k": 1.04, "along_x_y_and_z_at_300_k_w_per_m_k": [1.11, 0.996, 0.999], "by_temperature_w_per_m_k": {"100 K": 0.495, "150 K": 0.712, "200 K": 0.86, "250 K": 0.962, "300 K": 1.04, "400 K": 1.13, "500 K": 1.19, "600 K": 1.22}}, "dielectric_response": {"method": "Perturbation theory in r²SCAN+rVV10 by our DFT code, on a shifted 2×2×2 mesh, with the ions' part from the harmonic modes at Γ. One soft mode can dominate that part in a cell.", "known_error": "These weren't themselves checked against measurements. In 356 oxide cells both constants were a median 2% above those of a method in VASP, whose static constant erred by about 25% against measured oxides. That one was 1.6 to 1.8 times too high for five of nine films with much La or Zr, and only 0.4 to 0.6 of the four highest measured constants, those of Nb₂O₅, SrTa₂O₆, LaLuO₃ and a bismuth borate.", "electronic_dielectric_constant": 2.53, "static_dielectric_constant": 6.91, "mean_born_charges_e": {"Mg": 2.05, "O": -1.69, "Si": 3.11}}, "run_times": ["r²SCAN+rVV10 relaxation, perturbation theory with a field and Allen–Feldman sums in our DFT code (100 atoms): 388 s on 16 vCPUs (AMD EPYC)."]}